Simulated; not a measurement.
{"formula": "La2Mg2Ni15", "space_group": "R-3m", "property": "magnetic ground state among collinear orders", "method": {"name": "r²SCAN", "program": "dft", "known_error": "On metals of V to Ni other than oxides and halides in our tests, it told rightly whether a magnet has a net moment or is an antiferromagnet in 82 of 96, made strong magnets' net moments 14% too large on average, and gave moments to 13 of 22 that have no magnetic order. Its competing phases and elements may have used any of our builds. Put on one zero, their energies agreed within 0.13 meV per atom in nine of ten, but about one magnetic run in fifty ended in another state."}, "notes": ["The moments are spins alone, and a site's is that within a sphere whose radius is about 0.4 of its atom's shortest bond.", "A label such as Ni1 counts that element's sites, in the structure's order.", "Moments that are too large can reverse the polarisation's sign, as they do in iron.", "In our tests r²SCAN made most magnetic metals' net moments too large, a few by over half. A weak moment can be several times too large, and even a large one may not be real."], "caution": "Some of these results are doubtful; see the notes after them.", "structure": {"cell": {"a": 8.426, "c": 12.297}, "sites": [["La", "6c", 0, 0, 0.3514], ["Mg", "6c", 0, 0, 0.1022], ["Ni", "9d", 0.5, 0, 0.5], ["Ni", "18f", 0.2957, 0, 0], ["Ni", "18h", 0.1656, 0.8344, 0.176]], "relaxed_in": "r²SCAN", "starting_structure": "a calculated one from the Alexandria database"}, "values": {"magnetic_order": "ferromagnetic", "kind_of_order_is_decided_in_this_method": true, "net_moment_μB_per_formula_unit": 5.39, "magnetisation_T": 0.25, "site_moments_μB": {"La": -0.09, "Ni1": 0.43, "Ni2": 0.5, "Ni3": 0.4}, "spin_polarisation_at_fermi_level_percent": -52, "list_of_orders": [{"order": "parallel spins", "energy_meV_per_magnetic_atom": 0}, {"order": "spins opposed in half of the Ni1–Ni2 pairs at 2.41 Å and all of the Ni2–Ni2 pairs at 3.44 Å (0.2 μB on Ni)", "energy_meV_per_magnetic_atom": 21}, {"order": "spins opposed in none of the Ni1–Ni2 pairs at 2.41 Å and all of the Ni2–Ni2 pairs at 3.44 Å (0.3 μB on only 3/5 of the Ni)", "energy_meV_per_magnetic_atom": 21}]}, "ground_state": {"method": "r²SCAN", "program": "dft", "energy_above_hull_meV_per_atom": 53}, "notes_on_the_results": {"notes": ["By their coarse meshes of k-points, the list's energies can be several meV off.", "The polarisation is averaged over about 0.1 eV, and is negative since it favours the minority spin.", "This is the lowest state found from 12 collinear starts. The list's distances and energies, per Ni, are from rougher runs with fewer k-points, on the structure relaxed from parallel spins. With the two compared states relaxed and with the full k-points, the best other state lies 20 meV per Ni higher. The list leaves out further states, from +22 up."]}}